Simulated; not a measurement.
{"material": "P4₂/mnm TaO₂(100) on I4/mcm CuAl₂(110)", "family": "joints between two conductors", "design": {"substrate": "CuAl2", "film": "TaO2", "fit": 1}, "method": "One abrupt interface between two stoichiometric slabs in vacuum, at 0 K, with the film strained to the substrate. Indices are on the axes of each space group's standard setting. Each crystal was relaxed beforehand in r²SCAN+rVV10 in VASP. The learned potential PET-MAD ranked its faces and endings, and with D3 chose the arrangement, and but for magnetic metals and some other magnets set the film's thinning and inner displacements and each slab's far face, which DFT holds as they are. r²SCAN+rVV10 in our DFT code (PAW, 480 eV, dipole correction) relaxed up to 6 Å on each side of the interface, and the same atoms of each slab alone, for up to three pairs of endings. The values are those of the pair with the highest work of separation less the cost of its two cuts, which is the potential's less what the bare slabs gain in DFT.", "check_against_measurements": {"summary": "The works were compared with published values for 30 pairs. The 6 pairs of solid elements, whose values rest on estimated surface energies, were 0.27 J/m² off (root mean square), but the 24 of a metal on a carbide, nitride or boride, mostly measured as liquid drops and then raised by 28% (the median by which the solid metals' calculated surface energies exceed their liquids' measured surface tensions), were 1.3 J/m² too high on average, and their differences hardly beat predicting none (1.15 against 1.26 J/m²). The work functions of 41 faces, nearly all of elements, were 0.31 eV off, and 0.11 eV too low on average. Works between other compounds, and the distance, are unchecked. About a fifth of the library was added after this comparison: most of its magnets, ordered alloys and semimetals, every crystal of over 24 atoms, and those with Pr, Nd or a noble gas.", "properties": {"work of separation": {"bar": "missed, with an error in a change of 1.18 J/m², against a bar of 0.45 and 1.44 for predicting no change", "least_change_taken_as_resolved": "1.45 J/m²"}, "contact potential": {"bar": "missed, with an error in a change of 0.41 eV, against a bar of 0.30 and 0.82 for predicting no change", "least_change_taken_as_resolved": "0.45 eV"}}}, "warnings": ["Nothing tests how far the two crystals would react in time, or whether this interface could be grown. Other faces, endings or oxygen contents can give very different values."], "substrate": {"formula": "CuAl2", "space_group": "I4/mcm", "lattice_lengths_A": [5.99, 5.99, 4.791], "face": "(110)", "cells_in_the_ending": 1, "outer_planes_before_relaxing": "Al₂, Al at 1.3 Å, Cu₂ at 2.1 Å, Al at 2.9 Å", "on_the_relaxed_bare_face": "each element's outermost atom lies at a depth of 0.0 Å for Al and 2.1 Å for Cu", "bare_work_function_eV": 4.52}, "film": {"formula": "TaO2", "space_group": "P4_2/mnm", "lattice_lengths_A": [4.948, 4.948, 2.853], "face": "(100)", "cells_in_the_ending": 1, "outer_planes_before_relaxing": "O, Ta at 1.1 Å, O at 2.1 Å, O at 2.5 Å", "on_the_relaxed_bare_face": "each element's outermost atom lies at a depth of 0.0 Å for O and 1.2 Å for Ta", "note": "The lattice lengths are the unstrained crystal's, and the bare levels the strained film's.", "bare_work_function_eV": 5.17}, "fit": "3 cells of TaO₂(100) on 2 of CuAl₂(110), with [010] along [1-1-1], in 40.6 Å² and 81 atoms; the film is strained by −1.1% and −3.1% in the plane and +2.5% along its normal", "values": {"work_of_separation_J_per_m2": 1.6, "shortest_distance_across_A": 1.84, "contact_potential_eV": 0.65}, "standard_errors": {}, "definitions": {"work_of_separation_J_per_m2": "The energy to part the interface into two relaxed slabs, with the film still strained.", "shortest_distance_across_A": "The shortest distance between an atom of the substrate and one of the film.", "contact_potential_eV": "The film's work function less the substrate's, on the bare faces that join."}, "search": ["the learned potential PET-MAD, with D3's dispersion, relaxed 32 placings of 2 pairs of endings, and has a work of separation of 1.63 J/m² for this one", "CuAl₂ ends, before relaxing and in one cell of its face, in Al₂, Al at 1.3 Å, Cu₂ at 2.1 Å, Al at 2.9 Å", "TaO₂ ends, before relaxing and in one cell of its face, in O, Ta at 1.1 Å, O at 2.1 Å, O at 2.5 Å"], "other_endings": ["in the same DFT with CuAl₂ ending in Al, Cu₂ at 0.8 Å, Al at 1.5 Å, Al₂ at 2.9 Å, which ranks 0.55 J/m² behind: contact potential +0.71 eV and work of separation 1.04 J/m², with a bare work function of 4.46 eV for CuAl₂ and O–Al nearest across (its joined cell's furthest atom, of O, moved 0.81 Å)"], "bonding": "shortest distance across 1.84 Å (O–Al, the film's atom first); contacts within 1.17 times their covalent radii and 0.7 Å of both atoms' shortest: O–Al 14.8 per nm² at 1.84–2.04 Å, Ta–Al 4.9 per nm² at 2.73–3.12 Å", "structure": {"cell_A": [[-2.396, 4.236, 0.0], [-7.187, -4.236, 0.0], [0.0, 0.0, 38.4]], "symbols": "Al Cu Cu Al Al Al Al Cu Cu Al Al Al Al Cu Cu Al Al Al Al Cu Cu Al Al Al Al Cu Cu Al Al Al Al Cu Cu Al Al Al O Ta O O Ta O O Ta O O Ta O O Ta O O Ta O O Ta O O Ta O O Ta O O Ta O O Ta O O Ta O O Ta O O Ta O O Ta O", "substrate_atoms": 36, "positions_from_the_learned_potential_A": [[-7.19, -2.11, 7.09], [-8.39, 0.0, 7.52], [-5.99, 0.0, 7.52], [-2.4, 2.12, 8.23], [-7.19, -0.75, 9.63], [-7.19, -3.48, 9.63], [-2.4, 2.12, 10.96], [-5.99, 0.0, 11.71], [-8.38, -0.0, 11.71], [-7.19, -2.12, 12.48], [-2.42, 3.47, 13.84], [-2.38, 0.75, 13.85], [-7.38, -2.16, 15.18], [-8.46, 0.02, 15.92], [-6.0, -0.04, 15.75], [-2.51, 2.16, 17.07], [-7.13, -0.85, 17.76], [-7.11, -3.89, 18.49], [-4.79, 2.12, 7.09], [-3.59, 0.0, 7.52], [-1.2, 0.0, 7.52], [-4.79, -2.12, 8.23], [-2.4, -0.75, 9.63], [-4.79, 0.75, 9.63], [-4.79, -2.12, 10.96], [-1.2, 0.0, 11.71], [-3.59, -0.0, 11.71], [-4.79, 2.12, 12.48], [-4.75, -0.76, 13.77], [-7.22, 0.76, 13.76], [-4.63, 2.17, 15.15], [-3.56, 0.02, 15.96], [-1.22, 0.02, 16.16], [-4.77, -2.13, 16.23], [-2.54, -0.81, 18.29], [-5.01, 0.77, 17.78], [-2.6, 2.32, 31.31], [-8.36, -1.6, 30.04], [-1.7, 0.78, 29.38], [-8.97, -0.49, 28.63], [-1.2, -0.14, 27.63], [-7.79, -2.64, 26.68], [-2.98, 2.98, 26.15], [-8.39, -1.54, 25.12], [-1.82, 1.01, 24.15], [-9.06, -0.32, 23.64], [-1.3, -0.16, 22.59], [-7.69, -2.75, 21.71], [-2.9, 2.94, 21.24], [-8.35, -1.62, 20.09], [-1.67, 0.65, 19.28], [-5.0, 0.91, 31.31], [-3.57, 1.23, 30.04], [-4.1, -0.63, 29.38], [-4.18, 2.34, 28.63], [-3.59, -1.55, 27.63], [-3.0, 0.19, 26.68], [-5.37, 1.57, 26.15], [-3.6, 1.29, 25.12], [-4.23, -0.41, 24.08], [-4.25, 2.44, 23.65], [-3.58, -1.53, 22.54], [-2.98, 0.19, 21.57], [-5.33, 1.47, 21.06], [-3.51, 1.49, 19.96], [-4.11, -0.35, 19.18], [-7.4, -0.5, 31.31], [-5.96, -0.19, 30.04], [-6.49, -2.04, 29.38], [-6.57, 0.93, 28.63], [-5.99, -2.96, 27.63], [-5.39, -1.22, 26.68], [-7.77, 0.16, 26.15], [-5.99, -0.12, 25.12], [-6.62, -1.81, 24.12], [-6.59, 1.03, 23.65], [-5.91, -2.94, 22.62], [-5.34, -1.41, 21.46], [-7.71, 0.04, 21.22], [-6.06, -0.19, 20.11], [-6.61, -2.18, 18.99]], "relaxed_positions_A": [[-7.19, -2.11, 7.09], [-8.39, 0.0, 7.52], [-5.99, 0.0, 7.52], [-2.4, 2.12, 8.23], [-7.19, -0.75, 9.63], [-7.19, -3.48, 9.63], [-2.4, 2.12, 10.96], [-5.99, 0.0, 11.71], [-8.38, 0.0, 11.71], [-7.19, -2.12, 12.48], [-2.44, 3.47, 13.87], [-2.39, 0.74, 13.88], [-7.41, -2.17, 15.25], [-8.49, 0.0, 16.0], [-6.05, -0.1, 15.81], [-2.61, 2.13, 17.07], [-7.17, -0.7, 17.89], [-7.2, -3.87, 18.38], [-4.79, 2.12, 7.09], [-3.59, 0.0, 7.52], [-1.2, 0.0, 7.52], [-4.79, -2.12, 8.23], [-2.4, -0.75, 9.63], [-4.79, 0.75, 9.63], [-4.79, -2.12, 10.96], [-1.2, 0.0, 11.71], [-3.59, 0.0, 11.71], [-4.79, 2.12, 12.48], [-4.77, -0.8, 13.79], [-7.23, 0.72, 13.8], [-4.72, 2.14, 15.16], [-3.63, -0.01, 15.96], [-1.28, -0.0, 16.17], [-4.8, -2.16, 16.32], [-2.51, -0.8, 18.33], [-5.0, 0.77, 17.84], [-2.55, 2.33, 31.41], [-8.31, -1.59, 30.14], [-1.65, 0.79, 29.48], [-8.92, -0.48, 28.73], [-1.15, -0.14, 27.73], [-7.74, -2.63, 26.78], [-2.93, 2.98, 26.25], [-8.34, -1.53, 25.22], [-1.79, 1.06, 24.2], [-9.03, -0.31, 23.72], [-1.27, -0.17, 22.67], [-7.63, -2.78, 21.75], [-2.84, 2.95, 21.31], [-8.27, -1.62, 20.24], [-1.62, 0.63, 19.34], [-4.95, 0.92, 31.41], [-3.52, 1.23, 30.14], [-4.05, -0.62, 29.48], [-4.13, 2.34, 28.73], [-3.54, -1.55, 27.73], [-2.95, 0.19, 26.78], [-5.32, 1.57, 26.25], [-3.55, 1.29, 25.22], [-4.21, -0.37, 24.17], [-4.22, 2.45, 23.75], [-3.53, -1.52, 22.63], [-2.94, 0.2, 21.65], [-5.28, 1.47, 21.19], [-3.49, 1.5, 20.0], [-4.06, -0.38, 19.23], [-7.35, -0.5, 31.41], [-5.91, -0.18, 30.14], [-6.44, -2.04, 29.48], [-6.52, 0.93, 28.73], [-5.94, -2.96, 27.73], [-5.34, -1.22, 26.78], [-7.72, 0.16, 26.25], [-5.94, -0.12, 25.22], [-6.59, -1.77, 24.18], [-6.56, 1.05, 23.73], [-5.87, -2.95, 22.74], [-5.29, -1.45, 21.52], [-7.65, 0.04, 21.32], [-5.96, -0.16, 20.22], [-6.7, -2.18, 18.95]], "largest_force_eV_per_A": 0.054}, "run_times": ["structure search with the learned potential PET-MAD and D3 (81 atoms): 125 s on 16 vCPUs (Intel Xeon).", "r²SCAN+rVV10 relaxation of a slab in our DFT code, 5 runs (36 to 81 atoms): 37 to 254 s each on 16 vCPUs (AMD EPYC).", "r²SCAN+rVV10 single point of a slab in our DFT code, 5 runs (36 to 81 atoms): 31 to 135 s each on 16 vCPUs (AMD EPYC)."]}